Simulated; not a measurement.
{"material": "amorphous Si₆₁B₃₀Zr₉ oxide", "nominal_atomic_percent": {"B": 10.53, "O": 64.91, "Si": 21.4, "Zr": 3.16}, "how_its_cells_were_made": "The learned potential PET-MAD-S 1.6 cooled 6 melts of about 99 atoms (starting temperature 3900 to 4500 K) at 110 to 120 K/ps, with its pressure corrected to DFT's, to 45% of their starting temperature, and then to 300 K in a few ps. VASP, in r²SCAN+rVV10 without spin, then relaxed each glass's atoms and volume at 0 K. Springs kept the hot anions from pairing. So fast a quench leaves more disorder than a real glass has, and the composition may really crystallise or unmix.", "cell": "Number 3 of 6. One cell's values scatter about the glass's.", "atoms_in_the_cell": {"B": 10, "O": 63, "Si": 21, "Zr": 3}, "structure": {"method": "A learned potential's quench, last relaxed in r²SCAN+rVV10 by our DFT code.", "cubic_cell_side_angstrom": 11.205, "positions_angstrom": {"B": [[10.84, 11.01, 1.84], [10.93, 6.81, 3.03], [7.48, 0.59, 6.28], [4.05, 8.92, 8.61], [10.15, 2.14, 1.85], [4.52, 2.61, 7.21], [4.06, 4.7, 8.28], [9.69, 3.18, 4.01], [10.99, 8.73, 8.99], [4.11, 6.57, 4.18]], "O": [[4.5, 4.33, 9.53], [1.72, 0.37, 10.16], [5.17, 1.09, 3.67], [10.5, 2.47, 3.15], [0.94, 9.4, 8.7], [6.29, 2.85, 10.73], [5.81, 3.55, 4.38], [10.06, 9.29, 9.83], [9.32, 2.91, 1.12], [1.41, 4.53, 4.77], [10.76, 7.47, 8.47], [4.05, 6.54, 5.54], [1.05, 6.62, 3.25], [11.04, 0.73, 5.66], [2.46, 5.39, 10.96], [11.09, 4.96, 0.09], [10.94, 10.94, 3.2], [3.43, 5.63, 3.46], [6.78, 4.83, 2.37], [3.86, 6.05, 8.14], [2.62, 1.05, 1.36], [8.72, 3.16, 8.7], [3.81, 1.94, 10.48], [8.48, 5.36, 0.36], [8.85, 6.44, 6.97], [8.16, 0.69, 7.44], [3.44, 10.14, 8.71], [10.16, 5.84, 2.4], [0.97, 2.84, 6.72], [8.64, 1.13, 10.06], [1.62, 4.32, 2.06], [3.52, 9.65, 2.72], [11.08, 7.39, 5.88], [7.49, 5.5, 4.89], [10.56, 1.3, 8.19], [4.42, 8.46, 7.36], [9.49, 9.47, 5.37], [4.48, 1.95, 6.03], [10.17, 7.44, 0.38], [5.82, 9.1, 1.63], [7.78, 9.54, 3.33], [1.71, 0.46, 7.53], [1.44, 2.89, 11.05], [2.05, 0.63, 4.26], [8.37, 3.3, 3.72], [7.6, 7.23, 1.97], [5.21, 2.15, 8.3], [3.72, 7.51, 1.16], [6.2, 6.38, 7.06], [8.34, 9.39, 0.72], [10.64, 1.0, 1.25], [4.85, 7.54, 3.55], [7.03, 1.71, 5.65], [7.18, 10.58, 5.72], [3.89, 3.85, 7.25], [5.94, 6.03, 0.16], [10.36, 7.96, 3.47], [10.89, 9.86, 1.1], [0.02, 5.19, 7.07], [7.32, 8.01, 5.42], [10.17, 3.72, 5.17], [4.29, 8.17, 9.71], [0.87, 9.58, 4.98]], "Si": [[1.88, 5.22, 3.38], [0.46, 1.34, 7.03], [4.99, 2.76, 9.81], [10.46, 6.61, 7.14], [2.35, 1.55, 11.06], [9.84, 9.03, 0.21], [7.13, 5.89, 1.22], [0.63, 11.13, 4.52], [7.13, 4.32, 3.86], [7.5, 6.56, 6.09], [9.99, 5.9, 0.79], [1.93, 10.69, 8.81], [4.46, 8.43, 2.24], [9.0, 1.55, 8.52], [4.66, 6.91, 6.97], [5.63, 2.03, 4.89], [1.39, 4.41, 0.44], [0.36, 4.09, 5.91], [7.39, 8.84, 1.93], [10.78, 8.62, 4.9], [7.93, 9.41, 4.94]], "Zr": [[8.27, 2.98, 10.65], [4.11, 6.5, 10.74], [3.46, 0.36, 2.97]]}}, "density": {"method": "The volume that VASP's r²SCAN+rVV10 gave after the learned potential's quench.", "known_error": "It was 4% from the measured density (root mean square) in 45 oxide glasses and dense films.", "g_per_cm3": 2.34}, "thermal_conductivity": {"method": "Calculated by the harmonic theory of Allen and Feldman, in r²SCAN+rVV10 without spin, by our plane-wave PAW DFT code. That relaxed the cell's atoms again at its volume, to 0.003 eV/Å, and found its force constants by perturbation theory, at 500 eV and Γ. They were interpolated to 4×4×4 wavevectors, with the long-ranged forces of the Born charges. A mode's diffusivity sums its couplings to the others by the heat flux, and we gave that sum's delta function a Gaussian's standard deviation of 1.6 meV, which is four spacings of the lower half of the modes. The modes have Bose–Einstein statistics, and the structure is frozen at every temperature. Anharmonicity, the long free paths of sound waves, any electrons' heat and a film's interfaces are left out.", "known_error": "It usually reads low, and it failed its check on films. For about 55 bulk oxide glasses at room temperature, it gave a median 0.8 of the measured value, and 0.65 to 1.1 for eight in ten. About a quarter of those were measured as diffusivities, which we multiplied by our own heat capacities. For 19 oxide and nitride films the median was 0.8 too, but that range was 0.5 to 1.6, and it predicted the changes between one laboratory's films no better than assuming none. In–Zn and In–Ga–Zn oxides read 0.45 to 0.75, and no oxide of Hf or Zr could be checked. Other temperatures are nearly unchecked, and the cold values can be much lower still, as Si₃N₄'s was at 100 K.", "at_300_k_w_per_m_k": 0.69, "along_x_y_and_z_at_300_k_w_per_m_k": [0.566, 0.797, 0.708], "by_temperature_w_per_m_k": {"100 K": 0.381, "150 K": 0.501, "200 K": 0.584, "250 K": 0.644, "300 K": 0.69, "400 K": 0.756, "500 K": 0.8, "600 K": 0.831}}, "dielectric_response": {"method": "Perturbation theory in r²SCAN+rVV10 by our DFT code, on a shifted 2×2×2 mesh, with the ions' part from the harmonic modes at Γ. One soft mode can dominate that part in a cell.", "known_error": "These weren't themselves checked against measurements. In 356 oxide cells both constants were a median 2% above those of a method in VASP, whose static constant erred by about 25% against measured oxides. That one was 1.6 to 1.8 times too high for five of nine films with much La or Zr, and only 0.4 to 0.6 of the four highest measured constants, those of Nb₂O₅, SrTa₂O₆, LaLuO₃ and a bismuth borate.", "electronic_dielectric_constant": 2.27, "static_dielectric_constant": 4.24, "mean_born_charges_e": {"B": 2.27, "O": -1.66, "Si": 3.31, "Zr": 4.13}}, "run_times": ["r²SCAN+rVV10 relaxation, perturbation theory with a field and Allen–Feldman sums in our DFT code (97 atoms): 401 s on 16 vCPUs (AMD EPYC)."]}